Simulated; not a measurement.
{"formula": "BiInS2", "space_group": "C2/m", "property": "Bader charges", "method": {"name": "r²SCAN+rVV10, with Bader's analysis of the density", "program": "our DFT code", "known_error": "In our tests on over 100 crystals, our DFT code's and VASP's mean charges of an element differed by 0.01 e in the median, and by about 0.3 e at most, in perchlorates, where our DFT code's match a calculation with all the electrons."}, "notes": ["A Bader charge is not an oxidation state: in a salt it's usually smaller, and in an alloy it also counts how the atoms share the space.", "Our own script averages the atoms' charges, and gives any maximum of the density on a bond between two like atoms of a non-metal or metalloid to those atoms.", "Electrons between the atoms, as in an electride, count as an atom's unless the density has a maximum there.", "The values leave out spin–orbit coupling."], "values": {"mean_charges_e": {"Bi": 0.5, "In": 1.44, "S": -0.97}, "mean_basin_volumes_Å3": {"Bi": 35.5, "In": 15.2, "S": 27.9}}, "structure": {"cell": {"a": 16.724, "b": 3.985, "c": 6.391, "beta": 91.28}, "sites": [["Bi", "4i", 0.2466, 0, 0.6824], ["In", "2a", 0, 0, 0], ["In", "2d", 0, 0.5, 0.5], ["S", "4i", 0.0852, 0, 0.6634], ["S", "4i", 0.4156, 0, 0.8277]], "relaxed_in": "r²SCAN+rVV10", "starting_structure": "a calculated one from the Alexandria database"}, "ground_state": {"method": "r²SCAN+rVV10", "program": "our DFT code", "energy_above_hull_meV_per_atom": 32, "magnetic_order": "none"}, "notes_on_the_results": {"notes": ["The remaining notes are on the crystal's structure and ground state.", "Spin–orbit coupling takes the ground state's density of states at the Fermi level from 0.03 to 0.06 per eV per atom."]}, "run_times": {"this_property": ["Our DFT code, r²SCAN+rVV10 single point with Bader charges (8 atoms, 450 k-points): 14 s on 16 vCPUs (Intel Xeon)."]}}